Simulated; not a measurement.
{"formula": "Th2Au3Zn", "space_group": "Imm2", "property": "relaxed structure and formation energy", "method": {"name": "r²SCAN", "program": "our DFT code", "known_error": "On alloys and other crystals with few anions or none in our tests, it missed measured formation enthalpies by 0.05 eV per atom and volumes by 1.5% on average. Its competing phases and elements may have used any of our builds. Put on one zero, their energies agreed within 0.13 meV per atom in nine of ten, but about one magnetic run in fifty ended in another state."}, "notes": ["A learned potential took the relaxation's first steps, and DFT finished it. No distortion of lower symmetry was looked for, except any that an order of spins or orbitals brings, so the crystal may be unstable against one.", "The values with spin–orbit coupling rest on a further run, with no atom moved. All the others leave it out. In our tests on ThN and ThTe, the coupling raised the formation energy by 0.01 eV per atom in our DFT code, but by 0.06 and 0.03 in VASP.", "The hull is built from a list of measured and predicted phases of these elements, in the same method. Most of those were relaxed by a learned potential and then loosely by DFT, which in a few left the potential's cell as it was.", "In our tests the cohesive energies of 22 transition metals missed by 0.4 eV per atom on average, and a compound carries its elements' errors in proportion.", "In our tests the cohesive energies of Th to Cm missed by up to 1 eV per atom.", "The states at the Fermi level are averaged over about 0.1 eV.", "A label such as Au1 counts that element's sites, in the structure's order.", "The formation energy is relative to fcc Th, fcc Au and hcp Zn.", "Thorium has no stable isotope, so this crystal is radioactive."], "values": {"formation_energy_eV_per_atom": -0.706, "energy_above_hull_meV_per_atom": 0, "cohesive_energy_eV_per_atom": 4.64, "band_gap_eV": 0.0, "states_at_fermi_level_per_eV_per_atom": 0.57, "unenhanced_sommerfeld_coefficient_mJ_per_K2_per_mol_of_atoms": 1.35, "density_g_per_cm3": 13.9, "volume_Å3_per_atom": 22.31, "magnetic_order": "none", "formation_energy_with_spin_orbit_eV_per_atom": -0.738, "band_gap_with_spin_orbit_eV": 0.0, "states_at_fermi_level_with_spin_orbit_per_eV_per_atom": 0.57, "dimensions_of_bonding": 3, "is_polar": true, "nearest_neighbours_Å": {"Au–Zn": 2.6, "Au–Au": 2.81, "Th–Au": 3.14}, "neighbours": {"Th": "9 Au at 3.14 to 3.34 Å, 3 Zn (1 at 3.20 and 2 at 3.26 Å) and 2 Th at 3.42 and 3.56 Å", "Au1": "2 Zn at 2.64 Å, 1 Au at 2.83 Å and 6 Th (2 at 3.14 and 4 at 3.27 Å)", "Au2": "3 Au (2 at 2.81 and 1 at 2.83 Å) and 6 Th (4 at 3.19 and 2 at 3.28 Å)", "Au3": "1 Zn at 2.60 Å, 2 Au at 2.81 Å and 6 Th (4 at 3.19 and 2 at 3.34 Å)", "Zn": "3 Au (1 at 2.60 and 2 at 2.64 Å) and 6 Th (2 at 3.20 and 4 at 3.26 Å)"}, "lowest_mixture_of_other_formulas": [{"formula": "Th3Au4Zn2", "space_group": "C2/m", "share_of_atoms": 0.75, "formation_energy_eV_per_atom": -0.68, "structure_is_from": "OQMD"}, {"formula": "ThAu2", "space_group": "P6/mmm", "share_of_atoms": 0.25, "formation_energy_eV_per_atom": -0.777, "structure_is_from": "the Materials Project"}], "energy_above_that_mixture_meV_per_atom": -3}, "structure": {"cell": {"a": 4.693, "b": 6.976, "c": 8.178}, "sites": [["Th", "4d", 0, 0.255, 0], ["Au", "2a", 0, 0, 0.317], ["Au", "2a", 0, 0, 0.6627], ["Au", "2b", 0, 0.5, 0.3514], ["Zn", "2b", 0, 0.5, 0.6699]], "relaxed_in": "r²SCAN", "before_relaxation": {"source": "a guess, made by putting other elements into another crystal's structure, and relaxing or resizing it with learned potentials", "space_group": "Cm", "cell": {"a": 10.65, "b": 4.682, "c": 6.962, "beta": 130.32}, "sites": [["Th", "2a", 0, 0, 0], ["Th", "2a", 0.0338, 0, 0.5396], ["Au", "2a", 0.3345, 0, 0.5682], ["Au", "2a", 0.3672, 0, 0.1419], ["Au", "2a", 0.6788, 0, 0.9528], ["Zn", "2a", 0.686, 0, 0.4074]]}}, "notes_on_the_results": {"notes": ["The crystal's relaxation began in space group Cm with 6 atoms in the primitive cell, and ended within 0.03 Å of the higher symmetry of space group Imm2.", "Another structure of this formula, one from OQMD in space group Fmmm, lies 2 meV per atom below the crystal, which counts as a tie, and has nearly the same volume.", "No lower state came from starting with parallel or opposed spins. The first, coarse run had moments, which died in the relaxation."]}, "run_times": {"relaxation_and_ground_state": ["The learned potential PET-MAD, first guess at the structure, which DFT may not use (6 atoms): 12 s on 4 vCPUs (AMD EPYC).", "Our DFT code, r²SCAN single point, 8 runs (6 atoms): from 10 s (288 k-points, light settings) to 67 s (288 k-points, spin-polarised, light settings) on 4 vCPUs, summing to 4.3 min.", "Our DFT code, r²SCAN single point, 4 runs (12 atoms, 144 k-points, spin-polarised, light settings): 22 to 54 s each on 16 vCPUs (Intel Xeon), summing to 2.6 min.", "Our DFT code, r²SCAN relaxation, 4 runs (6 atoms): from 26 s (648 k-points, 5 steps) to 93 s (288 k-points, spin-polarised, 6 steps) on 16 vCPUs (Intel Xeon), summing to 3.3 min.", "Our DFT code, r²SCAN single point with band energies (6 atoms, 360 k-points, bands at 429 k-points): 38 s on 16 vCPUs (Intel Xeon).", "Our DFT code, r²SCAN single point with density of states (6 atoms, 144 k-points, 1,152-point k-mesh for the density of states): 16 s on 16 vCPUs (Intel Xeon).", "Our DFT code, r²SCAN+SOC single point with density of states (6 atoms, 144 k-points, 1,152-point k-mesh for the density of states): 53 s on 16 vCPUs (Intel Xeon).", "Together these used 2.4 vCPU-hours."]}}